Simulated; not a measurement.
{"formula": "Cd0.257Zn0.743Se", "space_group": "F-43m", "property": "random alloy", "of": {"alloy": "Cd1-xZnxSe", "x": 0.743}, "method": {"name": "r²SCAN+rVV10 on a special quasirandom cell of 70 atoms, at 0 K and without the entropy of mixing; the gap is HSE06's without spin–orbit coupling, self-consistent on one k-point, plus what a dense mesh adds in the end members, and with degenerate band edges averaged", "program": "The DFT code, and icet 4.0 for the arrangement", "known_error": "In our tests on 14 alloys of tetrahedral semiconductors, the gap (with spin–orbit coupling, where that was calculated) was on average 0.2 eV narrower than the measured one (mostly at low temperature); outside the nitrides the bowing was on average 0.1 eV off, and usually too small; and six alloys' interaction parameters lay on average 0.03 eV from those fitted to phase diagrams, usually above."}, "notes": ["The gap with spin–orbit coupling is HSE06's, less the 0.12 eV that the coupling takes from the end members' gaps in r²SCAN+rVV10, in proportion.", "The distances are means over each shared site's 4 nearest atoms.", "The formation energy is relative to hcp Cd, hcp Zn and trigonal Se.", "Our list of phases has no other structure of this formula, so none was compared."], "structure": {"cell": {"a": 5.755}, "sites": [[{"Cd": 0.257, "Zn": 0.743}, "4a", 0, 0, 0], ["Se", "4c", 0.25, 0.25, 0.25]], "relaxed_in": "r²SCAN+rVV10", "starting_structure": "one between the relaxed CdSe and ZnSe, both begun in the structure of CdSe, which is a calculated one from the Materials Project"}, "values": {"band_gap_eV": 2.15, "band_gap_with_spin_orbit_eV": 2.03, "gap_type": "direct", "valence_top_at": "Γ", "conduction_bottom_at": "Γ", "bowing_at_this_x_eV": 0.43, "end_members_gaps_in_this_structure_eV": {"CdSe": 1.52, "ZnSe": 2.48}, "mixing_energy_meV_per_atom": 9.9, "interaction_parameter_eV_per_shared_site": 0.104, "formation_energy_eV_per_atom": -0.792, "density_g_per_cm3": 5.45, "volume_Å3_per_atom": 23.83, "volume_above_vegards_law_percent": -0.2, "mean_nearest_neighbour_distances_Å": {"Cd–Se": 2.62, "Zn–Se": 2.45}}, "ground_state": {"method": "r²SCAN+rVV10", "program": "dft", "energy_above_hull_meV_per_atom": 10}, "notes_on_the_results": {"notes": ["The structure is the supercell's average, in CdSe's symmetry, and the atoms lie up to 0.28 Å from its sites. A learned potential took the relaxation's first steps, and DFT finished it."]}, "run_times": {"this_property": ["r²SCAN+rVV10 single point, 6 runs (2 atoms): from 4 s (9×9×9 k-mesh) to 6 s (280 k-points) on 4 vCPUs, summing to 30 s.", "r²SCAN+rVV10 relaxation, 2 runs (2 atoms, 4 steps): 5 s (7×7×7 k-mesh) and 6 s (6×6×6 k-mesh) on 4 vCPUs.", "r²SCAN+rVV10 relaxation (70 atoms, 2×2×2 k-mesh, 4 steps): 77 s on 16 vCPUs (AMD EPYC).", "r²SCAN+rVV10 single point with band energies, 6 runs (2 atoms): from 4 s (6×6×6 k-mesh, bands at 45 k-points) to 4 s (35 k-points, bands at 2 k-points) on 4 vCPUs, summing to 24 s.", "r²SCAN+rVV10 single point with band energies (70 atoms, 1 k-point, bands at 1 k-point): 18 s on 16 vCPUs (AMD EPYC).", "The learned potential PET-MAD, first guess at the structure, which DFT may not use (2 atoms): 14 s on 4 vCPUs (AMD EPYC).", "The learned potential PET-MAD, relaxations of the shaken end members, with the choice of their supercell (70 atoms): 42 s on 4 vCPUs (AMD EPYC).", "HSE06 single point with band energies, 4 runs (2 atoms, bands at 2 k-points): from 7 s (35 k-points) to 11 s (7×7×7 k-mesh) on 16 vCPUs (AMD EPYC), summing to 36 s.", "icet and the learned potential PET-MAD, search for a special quasirandom structure, and its relaxation to start DFT from (70 atoms): 40 s on 4 vCPUs (AMD EPYC).", "r²SCAN+rVV10+SOC single point with band energies, 2 runs (2 atoms, 35 k-points, bands at 2 k-points): 7 s each on 4 vCPUs (AMD EPYC).", "HSE06 single point with unfolded bands (70 atoms, 1 k-point, bands at 1 k-point): 12 min on 16 vCPUs (AMD EPYC).", "Together these used 3.9 vCPU-hours.", "Its runs, timed or not, include those on its pure end members."]}}